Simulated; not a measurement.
{"material": "amorphous SiO₂/largely crystalline HfO₂ with an oxide layer of 50% Li and 50% U", "family": "dipole layers between amorphous silica and largely crystalline hafnia", "design": {"dopant": "Li", "codopant": "U", "share": 50}, "added_cations_1e14_per_cm2": {"Li": 3.63, "U": 3.63}, "method": "Learned potentials made this structure. NEP89 quenched the two films, and PET-MAD relaxed them, and then, with every mass set to 25 u, melted the middle of the stack at 5000 K, held it at 3200 K for 4.5 ps, cooled it to 1400 K in 9 ps and then to 100 K, and relaxed it. r²SCAN at 500 eV (PAW, Γ point, dipole correction) then relaxed it for up to 12 steps, towards 0.12 eV/Å. Atoms tagged 0 stayed where the potentials put them, and those tagged 2 moved as one body. The undoped stacks' and crystalline oxides' values were calculated beforehand in the DFT code, with the same PAW files. A threshold shift is the vacuum step of a blank, which is the same stack with a layer of HfO₂, less this stack's.", "check_against_measurements": "This method missed its check: for six elements, differences between mean shifts were 0.32 V off, where 0.25 was allowed and predicting no change gives 0.44. That supports a large change's direction, and not its size. The other quantities are unchecked. No measured shift was compared for Li. No measured shift was compared for U.", "limits": "There is no silicon channel, gate metal or fixed charge, and the layer was put at the interface by hand. The potentials have no explicit long-range electrostatics. PET-MAD's energies favour large dipoles more than r²SCAN's do, so it probably exaggerates differences between layers. The slab's free faces can set its gap. The melt's height is fixed by an assumed volume for each oxide, which the added thickness mostly repeats.", "note": "This is one small glass. Its step scatters from glass to glass by 0.6 to 1.2 V, depending on the layer, so only the mean of many is a prediction. A state's shares are as the DFT code divides it among the atoms, and another division would give other shares.", "zero_of_the_shifts": "The blank only adds HfO₂ to HfO₂, which should shift nothing, yet its vacuum step lies 0.26 ± 0.05 V from that of the stack with no layer, for an unknown cause. So the zero of these shifts is unsure by about that much, and those from the blank were mostly more negative than the measured ones.", "threshold_shift_of_all_cells_V": {"mean": -0.603, "standard_error": 0.077, "cells": 122, "mean_from_the_stack_with_no_layer": -0.338}, "r2SCAN": {"vacuum_step_hafnia_less_silica_eV": -1.526, "slab_gap_eV": 1.889, "highest_filled_state_shares": {"O": 0.92, "Si": 0.06, "Hf": 0.0, "Li": 0.01, "U": 0.01}, "lowest_empty_state_shares": {"O": 0.13, "Si": 0.0, "Hf": 0.01, "Li": 0.0, "U": 0.85}, "threshold_shift_V": 0.759, "largest_force_left_eV_per_angstrom": 0.109, "dopants": {"Li": {"effective_coordination_number": 3.01, "oxygen_bond_angstrom": 2.004, "share_of_its_oxygens_on_Si": 0.62, "share_of_its_oxygens_on_Hf": 0.46}, "U": {"effective_coordination_number": 4.34, "oxygen_bond_angstrom": 1.999, "share_of_its_oxygens_on_Si": 0.22, "share_of_its_oxygens_on_Hf": 0.56}}, "Si_O_Si_bridges": 43, "oxygens_on_one_Si": 10, "O_O_bonds": 0}, "structure_from_the_learned_potentials": {"cell_angstrom": [10.5, 10.5, 29.0], "elements": "O Si Si O O Si Si O O Si O O O O O O Si Si O O O O O Si O O O O O Si O O Si Si Si O O O O O Si O Si O O Si O Si O O O O O O Si Si Si O Si O Si O O O O O Si Si Si O O O O O Hf O O O O O Hf O Hf O Hf O O O O Hf O O O O O Hf O Hf Hf O Hf O O Hf Hf O O O O Hf O O Hf O O Hf Hf O Hf Hf O Hf Hf O O O Hf O O O O Hf O Hf O O Hf Hf O O O O O O O Li O U Li U O O O O O O O Li O O U O U O O Li", "tags": "1000100101101101111100110000111110100111001011001001100111001011001001112222122121212212112222211222212112121122122112121111112121122112221111111111111111111111111111", "positions_angstrom": [[1.148, 2.932, 10.929], [0.858, 0.258, 6.511], [0.683, 7.931, 6.163], [0.767, 7.976, 7.793], [8.283, 4.262, 13.127], [5.648, 7.048, 6.418], [1.409, 3.101, 6.576], [1.719, 7.634, 12.296], [6.904, 7.275, 5.366], [4.814, 4.273, 11.636], [8.047, 9.734, 11.635], [8.52, 2.298, 8.039], [4.936, 5.564, 12.58], [10.202, 2.083, 17.519], [2.857, 6.079, 7.883], [8.551, 3.116, 10.804], [2.682, 8.29, 11.169], [7.741, 3.031, 12.208], [1.531, 5.032, 12.747], [9.698, 9.733, 9.55], [10.346, 3.455, 6.318], [1.143, 9.414, 5.629], [2.636, 2.111, 15.903], [8.146, 10.114, 10.052], [4.306, 6.373, 5.762], [8.108, 4.556, 6.817], [7.948, 8.412, 7.45], [8.141, 2.042, 5.565], [4.816, 8.103, 13.637], [7.817, 2.648, 9.444], [10.183, 4.553, 9.353], [1.781, 9.189, 10.19], [0.976, 6.466, 13.18], [8.178, 8.204, 5.829], [3.958, 9.481, 13.497], [1.36, 10.481, 8.034], [1.685, 6.778, 5.635], [4.576, 4.892, 10.085], [6.826, 9.273, 9.475], [1.418, 2.58, 13.544], [8.206, 0.493, 6.119], [6.148, 6.028, 7.566], [8.445, 5.824, 12.689], [6.993, 0.261, 7.214], [3.507, 7.224, 10.259], [8.519, 0.001, 13.017], [1.627, 2.932, 8.163], [8.802, 3.104, 6.642], [7.494, 1.108, 9.887], [5.395, 8.51, 7.147], [6.852, 3.969, 9.068], [10.489, 7.162, 10.226], [3.652, 9.375, 11.879], [9.749, 0.4, 6.633], [2.838, 5.842, 6.289], [1.098, 3.778, 9.529], [9.497, 6.002, 9.88], [6.415, 1.586, 15.806], [6.639, 9.308, 7.882], [1.596, 1.596, 5.943], [1.878, 3.488, 12.303], [2.412, 4.269, 6.003], [2.55, 9.607, 14.279], [4.826, 0.195, 14.084], [9.667, 7.594, 5.64], [8.064, 9.692, 5.124], [3.335, 5.798, 9.463], [0.899, 9.18, 8.884], [7.376, 5.182, 8.134], [8.421, 6.235, 8.702], [1.53, 6.747, 17.913], [2.077, 4.979, 9.97], [4.817, 6.477, 22.064], [4.487, 8.226, 23.875], [3.338, 9.977, 23.449], [7.296, 4.727, 23.829], [6.242, 4.667, 15.172], [9.74, 8.23, 23.872], [7.338, 9.98, 21.87], [9.47, 5.336, 17.999], [0.675, 1.227, 22.343], [8.516, 7.854, 19.604], [5.931, 4.726, 22.351], [1.654, 0.083, 17.767], [3.341, 2.977, 23.447], [2.044, 4.732, 23.825], [9.122, 3.176, 15.446], [7.344, 6.471, 21.868], [10.015, 9.956, 19.145], [8.046, 9.747, 19.722], [4.814, 2.977, 22.056], [4.813, 9.98, 22.065], [10.066, 6.481, 22.06], [2.042, 1.227, 23.815], [9.739, 4.732, 23.876], [1.51, 10.021, 19.712], [8.59, 1.643, 19.734], [8.594, 6.477, 23.452], [5.93, 1.229, 22.354], [9.737, 1.223, 23.871], [8.593, 2.978, 23.458], [3.546, 5.275, 19.678], [2.089, 2.981, 21.863], [3.078, 3.409, 19.981], [6.828, 2.833, 19.675], [7.345, 2.978, 21.871], [4.655, 2.891, 18.793], [10.065, 2.981, 22.067], [10.064, 9.904, 13.02], [0.702, 2.705, 15.452], [10.059, 9.977, 22.054], [7.298, 8.227, 23.821], [0.228, 6.38, 16.519], [2.089, 9.974, 21.862], [2.094, 6.477, 21.863], [0.652, 9.325, 14.597], [7.899, 6.007, 19.486], [4.484, 1.232, 23.875], [4.738, 9.993, 19.558], [3.341, 6.476, 23.45], [0.931, 4.537, 20.225], [3.181, 1.487, 17.661], [2.279, 6.836, 19.672], [1.086, 7.118, 14.67], [7.428, 3.105, 17.788], [10.311, 8.661, 16.335], [0.68, 4.731, 22.348], [1.947, 2.931, 18.484], [2.046, 8.229, 23.82], [0.71, 1.382, 20.305], [3.24, 8.623, 19.513], [8.593, 9.976, 23.451], [7.295, 1.231, 23.83], [9.938, 10.474, 17.236], [6.121, 8.674, 20.114], [4.486, 4.723, 23.87], [0.679, 8.231, 22.344], [5.927, 8.228, 22.351], [0.186, 0.604, 15.401], [6.066, 1.002, 20.231], [6.222, 4.734, 20.212], [3.224, 0.862, 19.798], [7.218, 6.716, 13.292], [8.79, 6.049, 15.575], [6.14, 3.296, 11.838], [10.097, 8.619, 11.349], [7.89, 10.208, 17.684], [5.538, 6.423, 14.616], [3.475, 1.708, 14.254], [10.184, 3.011, 19.354], [8.143, 1.596, 12.867], [6.093, 8.482, 16.011], [8.355, 5.835, 11.083], [7.829, 9.974, 14.364], [0.853, 4.613, 15.926], [9.867, 6.528, 12.984], [6.868, 5.773, 17.785], [5.113, 4.997, 18.58], [4.745, 0.07, 17.629], [8.672, 4.193, 20.071], [8.036, 4.479, 16.467], [3.51, 3.373, 12.093], [6.304, 10.309, 15.868], [0.863, 8.16, 20.323], [4.037, 6.263, 15.629], [5.832, 7.134, 11.785]]}, "structure_after_r2SCAN": {"cell_angstrom": [10.5, 10.5, 29.0], "elements": "O Si Si O O Si Si O O Si O O O O O O Si Si O O O O O Si O O O O O Si O O Si Si Si O O O O O Si O Si O O Si O Si O O O O O O Si Si Si O Si O Si O O O O O Si Si Si O O O O O Hf O O O O O Hf O Hf O Hf O O O O Hf O O O O O Hf O Hf Hf O Hf O O Hf Hf O O O O Hf O O Hf O O Hf Hf O Hf Hf O Hf Hf O O O Hf O O O O Hf O Hf O O Hf Hf O O O O O O O Li O U Li U O O O O O O O Li O O U O U O O Li", "tags": "1000100101101101111100110000111110100111001011001001100111001011001001112222122121212212112222211222212112121122122112121111112121122112221111111111111111111111111111", "positions_angstrom": [[1.252, 2.884, 10.922], [0.858, 0.258, 6.511], [0.683, 7.931, 6.163], [0.767, 7.976, 7.793], [8.439, 4.149, 13.122], [5.648, 7.048, 6.418], [1.409, 3.101, 6.576], [1.84, 7.576, 12.263], [6.904, 7.275, 5.366], [4.998, 4.181, 11.564], [8.212, 9.683, 11.609], [8.52, 2.298, 8.039], [5.202, 5.402, 12.583], [10.82, 1.873, 17.503], [2.857, 6.079, 7.883], [8.681, 3.087, 10.746], [2.778, 8.282, 11.129], [7.91, 2.941, 12.167], [1.817, 4.918, 12.715], [9.751, 9.726, 9.507], [10.346, 3.455, 6.318], [1.143, 9.414, 5.629], [3.046, 1.841, 15.848], [8.206, 10.1, 10.03], [4.306, 6.373, 5.762], [8.108, 4.556, 6.817], [7.948, 8.412, 7.45], [8.141, 2.042, 5.565], [5.016, 7.894, 13.504], [7.833, 2.641, 9.443], [10.27, 4.568, 9.352], [1.837, 9.164, 10.171], [1.21, 6.326, 13.134], [8.178, 8.204, 5.829], [4.214, 9.306, 13.472], [1.36, 10.481, 8.034], [1.685, 6.778, 5.635], [4.676, 4.892, 10.067], [6.864, 9.272, 9.477], [1.732, 2.442, 13.514], [8.206, 0.493, 6.119], [6.148, 6.028, 7.566], [8.647, 5.709, 12.702], [6.993, 0.261, 7.214], [3.592, 7.205, 10.225], [8.791, -0.065, 12.951], [1.627, 2.932, 8.163], [8.802, 3.104, 6.642], [7.538, 1.094, 9.902], [5.395, 8.51, 7.147], [6.852, 3.969, 9.068], [10.523, 7.174, 10.196], [3.785, 9.321, 11.866], [9.749, 0.4, 6.633], [2.838, 5.842, 6.289], [1.163, 3.764, 9.54], [9.553, 5.992, 9.868], [6.813, 1.384, 15.814], [6.639, 9.308, 7.882], [1.596, 1.596, 5.943], [2.097, 3.368, 12.252], [2.412, 4.269, 6.003], [2.829, 9.412, 14.297], [5.132, -0.026, 14.098], [9.667, 7.594, 5.64], [8.064, 9.692, 5.124], [3.412, 5.773, 9.443], [0.899, 9.18, 8.884], [7.376, 5.182, 8.134], [8.428, 6.213, 8.73], [2.102, 6.511, 17.919], [2.178, 4.936, 9.977], [5.49, 6.212, 22.075], [5.16, 7.962, 23.886], [4.011, 9.712, 23.46], [7.968, 4.462, 23.84], [6.62, 4.61, 15.317], [10.413, 7.965, 23.883], [8.011, 9.716, 21.88], [9.988, 5.195, 18.006], [1.347, 0.962, 22.354], [9.126, 7.634, 19.661], [6.604, 4.462, 22.362], [2.189, -0.22, 17.746], [4.014, 2.712, 23.458], [2.716, 4.468, 23.836], [9.559, 3.012, 15.416], [8.017, 6.206, 21.878], [10.588, 9.717, 19.158], [8.616, 9.509, 19.738], [5.487, 2.712, 22.067], [5.486, 9.715, 22.076], [10.738, 6.216, 22.07], [2.715, 0.962, 23.826], [10.412, 4.468, 23.887], [2.089, 9.751, 19.716], [9.26, 1.444, 19.71], [9.267, 6.213, 23.463], [6.602, 0.965, 22.365], [10.41, 0.958, 23.882], [9.265, 2.714, 23.468], [4.132, 4.986, 19.7], [2.762, 2.716, 21.874], [3.761, 3.078, 19.978], [7.412, 2.609, 19.668], [8.017, 2.713, 21.882], [5.408, 2.675, 18.917], [10.738, 2.716, 22.078], [10.33, 9.842, 12.934], [1.101, 2.518, 15.451], [10.732, 9.713, 22.065], [7.971, 7.962, 23.832], [0.748, 6.198, 16.545], [2.762, 9.71, 21.873], [2.766, 6.212, 21.874], [0.926, 9.133, 14.502], [8.514, 5.796, 19.531], [5.156, 0.967, 23.886], [5.337, 9.758, 19.548], [4.014, 6.212, 23.461], [1.53, 4.241, 20.217], [3.616, 1.151, 17.56], [2.913, 6.582, 19.652], [1.4, 6.926, 14.629], [8.064, 2.908, 17.818], [10.762, 8.462, 16.325], [1.353, 4.467, 22.359], [2.628, 2.668, 18.464], [2.718, 7.964, 23.83], [1.354, 1.134, 20.308], [3.85, 8.378, 19.475], [9.265, 9.712, 23.462], [7.968, 0.967, 23.841], [10.431, 10.249, 17.245], [6.713, 8.422, 20.113], [5.158, 4.458, 23.881], [1.351, 7.966, 22.355], [6.6, 7.964, 22.362], [0.552, 0.393, 15.369], [6.757, 0.704, 20.215], [6.865, 4.505, 20.254], [3.83, 0.619, 19.764], [7.488, 6.633, 13.383], [9.288, 5.864, 15.585], [6.31, 3.168, 11.761], [10.202, 8.611, 11.309], [8.41, 9.983, 17.699], [5.816, 6.266, 14.611], [3.809, 1.517, 14.174], [10.788, 2.777, 19.383], [8.369, 1.516, 12.814], [6.452, 8.274, 15.907], [8.469, 5.778, 11.111], [8.182, 9.866, 14.325], [1.314, 4.414, 15.949], [10.104, 6.333, 12.973], [7.407, 5.585, 17.875], [5.733, 4.794, 18.674], [5.264, -0.169, 17.606], [9.318, 3.97, 20.101], [8.517, 4.336, 16.482], [3.71, 3.247, 11.966], [6.706, 10.109, 15.852], [1.497, 7.891, 20.329], [4.317, 6.093, 15.602], [5.875, 7.104, 11.822]]}, "run_times": ["melt and quench of 2 cells with the learned potential PET-MAD, 64 runs (166 atoms): 2,204 to 5,526 s each on 4 vCPUs (AMD EPYC, Intel Xeon).", "r²SCAN relaxation, 127 runs (166 atoms): 460 to 5,782 s each on 16 vCPUs (AMD EPYC, Intel Xeon).", "HSE06 single point, 4 runs (166 atoms): 668 to 1,312 s each on 16 vCPUs (AMD EPYC, Intel Xeon)."]}